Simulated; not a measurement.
{"material": "amorphous SiO₂/largely crystalline HfO₂ with an oxide layer of 75% Ge and 25% Al", "family": "dipole layers between amorphous silica and largely crystalline hafnia", "design": {"dopant": "Ge", "codopant": "Al", "share": 25}, "added_cations_1e14_per_cm2": {"Al": 1.81, "Ge": 5.44}, "method": "Learned potentials made this structure. NEP89 quenched the two films, and PET-MAD relaxed them, and then, with every mass set to 25 u, melted the middle of the stack at 5000 K, held it at 3200 K for 4.5 ps, cooled it to 1400 K in 9 ps and then to 100 K, and relaxed it. r²SCAN at 500 eV (PAW, Γ point, dipole correction) then relaxed it for up to 12 steps, towards 0.12 eV/Å. Atoms tagged 0 stayed where the potentials put them, and those tagged 2 moved as one body. The undoped stacks' and crystalline oxides' values were calculated beforehand in the DFT code, with the same PAW files. A threshold shift is the vacuum step of a blank, which is the same stack with a layer of HfO₂, less this stack's.", "check_against_measurements": "This method missed its check: for six elements, differences between mean shifts were 0.32 V off, where 0.25 was allowed and predicting no change gives 0.44. That supports a large change's direction, and not its size. The other quantities are unchecked. Measured with Al alone, in other stacks: +40 mV for each 10¹⁴/cm² (Suarez-Segovia et al., IEEE Electron Device Letters), and +0.12 V for 0.56 nm of its oxide (Zheng et al., IEEE Transactions on Electron Devices, 2022). No measured shift was compared for Ge.", "limits": "There is no silicon channel, gate metal or fixed charge, and the layer was put at the interface by hand. The potentials have no explicit long-range electrostatics. PET-MAD's energies favour large dipoles more than r²SCAN's do, so it probably exaggerates differences between layers. The slab's free faces can set its gap. The melt's height is fixed by an assumed volume for each oxide, which the added thickness mostly repeats.", "note": "This is one small glass. Its step scatters from glass to glass by 0.6 to 1.2 V, depending on the layer, so only the mean of many is a prediction. A state's shares are as the DFT code divides it among the atoms, and another division would give other shares.", "zero_of_the_shifts": "The blank only adds HfO₂ to HfO₂, which should shift nothing, yet its vacuum step lies 0.26 ± 0.05 V from that of the stack with no layer, for an unknown cause. So the zero of these shifts is unsure by about that much, and those from the blank were mostly more negative than the measured ones.", "threshold_shift_of_all_cells_V": {"mean": 0.017, "standard_error": 0.077, "cells": 126, "mean_from_the_stack_with_no_layer": 0.277}, "r2SCAN": {"vacuum_step_hafnia_less_silica_eV": -1.665, "slab_gap_eV": 4.18, "highest_filled_state_shares": {"O": 0.94, "Si": 0.01, "Hf": 0.04, "Ge": 0.0, "Al": 0.01}, "lowest_empty_state_shares": {"O": 0.4, "Si": 0.0, "Hf": 0.59, "Ge": 0.01, "Al": 0.0}, "threshold_shift_V": 0.666, "largest_force_left_eV_per_angstrom": 0.104, "dopants": {"Al": {"effective_coordination_number": 4.56, "oxygen_bond_angstrom": 1.818, "share_of_its_oxygens_on_Si": 0.5, "share_of_its_oxygens_on_Hf": 0.8}, "Ge": {"effective_coordination_number": 4.13, "oxygen_bond_angstrom": 1.763, "share_of_its_oxygens_on_Si": 0.23, "share_of_its_oxygens_on_Hf": 0.64}}, "Si_O_Si_bridges": 42, "oxygens_on_one_Si": 12, "O_O_bonds": 0}, "structure_from_the_learned_potentials": {"cell_angstrom": [10.5, 10.5, 29.0], "elements": "O O Si Si Si Si O Si O O O Si O O O O O O O O Si Si Si Si O O O O O O O Si O O O O O O Si O Si O O O Si Si Si Si O O Si Si Si O O O Si O O O O O O Si Si Si O O O O O O Hf O O O Hf O Hf O O Hf Hf O Hf O O O O Hf O Hf Hf O O O O O O O O O O O O O O O O Hf O O Hf Hf O Hf O O O O Hf Hf Hf O Hf Hf Hf Hf O O O O O O Hf O O O O Hf Hf O O Hf O O O Ge Al O O O O O O Ge O O Ge O O Ge O Ge Ge O Al", "tags": "01000011111001110101001001000010001001101101101111101111101100010011000011211122222122212221112211222121211111121222211212121221121122211211212111111111111111111111111", "positions_angstrom": [[1.488, 1.186, 6.934], [3.951, 1.46, 10.012], [5.208, 3.607, 6.278], [2.001, 6.512, 8.499], [0.108, 1.765, 7.629], [2.524, 10.424, 6.708], [9.852, 3.133, 11.366], [6.834, 0.912, 11.957], [3.792, 3.198, 12.068], [3.136, 10.202, 15.111], [3.183, 0.704, 12.487], [10.142, 4.735, 7.929], [2.964, 9.984, 8.227], [9.151, 9.032, 10.742], [4.374, 9.405, 10.13], [7.823, 0.673, 13.201], [0.076, 7.246, 5.135], [9.772, 9.406, 13.477], [6.92, 10.474, 6.147], [5.626, 10.296, 12.26], [5.449, 0.636, 6.481], [6.545, 5.991, 6.42], [3.327, 3.714, 13.531], [3.738, 6.014, 6.143], [5.057, 3.62, 7.895], [6.849, 3.565, 9.449], [7.717, 6.801, 5.664], [5.443, 2.107, 5.802], [2.614, 6.814, 5.311], [1.752, 9.341, 5.777], [2.097, 6.997, 10.009], [5.653, 4.68, 8.958], [9.348, 0.839, 7.12], [1.266, 7.563, 7.503], [6.676, 8.478, 10.593], [9.539, 5.99, 7.108], [3.376, 6.123, 7.728], [4.682, 7.754, 12.272], [9.388, 4.621, 10.876], [9.103, 8.836, 6.25], [5.301, 8.922, 11.348], [0.006, 1.64, 9.218], [10.342, 3.314, 7.148], [6.432, 2.494, 11.879], [6.628, 3.881, 11.002], [9.23, 7.217, 6.064], [3.182, 1.865, 11.386], [2.276, 0.387, 16.296], [5.309, 4.938, 10.553], [9.255, 4.575, 9.264], [0.24, 1.908, 10.792], [4.172, 0.146, 9.106], [1.192, 6.859, 11.368], [7.896, 4.768, 11.553], [10.399, 5.853, 11.272], [0.852, 8.389, 11.756], [10.189, 9.492, 11.906], [7.96, 9.428, 8.344], [1.75, 2.367, 10.9], [7.441, 0.488, 10.504], [6.523, 4.466, 5.852], [3.907, 4.44, 5.716], [3.986, 0.092, 5.961], [7.81, 9.477, 9.969], [1.427, 7.761, 5.886], [8.323, 10.082, 6.918], [4.217, 5.071, 13.728], [2.182, 6.279, 12.486], [5.176, 6.732, 5.953], [1.083, 5.178, 8.539], [6.45, 5.825, 8.071], [5.37, 0.556, 8.1], [5.049, 2.118, 16.227], [2.488, 3.011, 19.708], [7.538, 4.307, 22.043], [1.873, 8.336, 19.763], [5.966, 9.594, 18.387], [9.532, 3.626, 15.878], [7.538, 8.088, 23.422], [0.543, 6.841, 21.84], [4.038, 4.312, 22.052], [5.789, 5.423, 22.326], [4.036, 8.091, 23.428], [7.289, 5.106, 18.53], [5.788, 0.179, 22.334], [0.538, 4.312, 22.052], [9.288, 1.542, 23.814], [3.157, 1.292, 17.368], [2.287, 1.546, 23.822], [4.038, 2.842, 23.446], [5.788, 1.544, 23.812], [0.46, 6.936, 19.792], [7.477, 6.915, 19.686], [0.591, 3.242, 18.053], [2.288, 9.239, 23.859], [2.288, 3.991, 23.865], [7.939, 8.635, 15.243], [3.901, 9.274, 18.77], [9.284, 3.987, 23.864], [0.541, 9.566, 22.042], [4.03, 1.593, 21.859], [9.293, 8.251, 19.807], [2.286, 6.796, 23.805], [2.358, 4.316, 16.401], [7.536, 1.589, 21.857], [9.325, 3.012, 19.925], [0.625, 5.72, 18.25], [9.241, 5.702, 20.089], [5.959, 2.943, 20.034], [3.587, 8.207, 16.526], [5.597, 1.199, 17.978], [4.026, 6.842, 21.842], [7.648, 1.681, 19.663], [0.54, 8.089, 23.427], [5.79, 9.235, 23.854], [2.288, 0.185, 22.34], [7.538, 9.562, 22.036], [5.843, 8.155, 19.904], [9.86, 8.818, 17.315], [4.036, 9.566, 22.042], [1.002, 3.255, 15.54], [0.538, 2.842, 23.446], [4.169, 1.698, 19.541], [9.289, 6.792, 23.794], [0.598, 1.998, 19.736], [9.288, 5.422, 22.326], [2.288, 5.429, 22.331], [3.857, 7.422, 19.793], [5.787, 0.406, 20.232], [5.791, 3.988, 23.865], [4.465, 3.768, 18.083], [2.471, 0.543, 20.155], [5.786, 6.795, 23.792], [0.54, 1.594, 21.859], [7.538, 2.84, 23.442], [2.345, 5.807, 20.182], [7.865, 10.489, 18.401], [9.287, 9.232, 23.852], [3.56, 6.649, 17.941], [9.364, 4.486, 18.167], [9.29, 0.179, 22.335], [0.503, 0.234, 18.644], [7.536, 6.835, 21.838], [2.354, 4.572, 18.345], [2.0, 9.458, 17.096], [1.715, 3.748, 13.762], [0.052, 0.537, 11.611], [8.218, 2.449, 16.098], [2.139, 9.836, 18.878], [8.966, 6.128, 16.849], [3.399, 7.42, 14.785], [5.521, 0.742, 14.986], [5.51, 5.728, 20.144], [7.32, 7.949, 17.948], [9.28, 0.464, 20.28], [5.793, 4.371, 19.045], [8.184, 2.658, 17.858], [1.104, 1.305, 15.715], [8.574, 7.798, 16.675], [8.744, 0.83, 15.694], [3.777, 2.502, 14.59], [8.496, 10.116, 14.444], [5.33, 8.933, 16.629], [9.456, 9.766, 18.801], [3.679, 6.681, 13.264], [6.673, 3.128, 15.729], [4.09, 0.652, 13.965]]}, "structure_after_r2SCAN": {"cell_angstrom": [10.5, 10.5, 29.0], "elements": "O O Si Si Si Si O Si O O O Si O O O O O O O O Si Si Si Si O O O O O O O Si O O O O O O Si O Si O O O Si Si Si Si O O Si Si Si O O O Si O O O O O O Si Si Si O O O O O O Hf O O O Hf O Hf O O Hf Hf O Hf O O O O Hf O Hf Hf O O O O O O O O O O O O O O O O Hf O O Hf Hf O Hf O O O O Hf Hf Hf O Hf Hf Hf Hf O O O O O O Hf O O O O Hf Hf O O Hf O O O Ge Al O O O O O O Ge O O Ge O O Ge O Ge Ge O Al", "tags": "01000011111001110101001001000010001001101101101111101111101100010011000011211122222122212221112211222121211111121222211212121221121122211211212111111111111111111111111", "positions_angstrom": [[1.488, 1.186, 6.934], [3.916, 1.516, 9.908], [5.208, 3.607, 6.278], [2.001, 6.512, 8.499], [0.108, 1.765, 7.629], [2.524, 10.424, 6.708], [9.894, 3.228, 11.36], [6.939, 1.107, 11.886], [3.876, 3.407, 11.865], [3.517, 10.434, 14.951], [3.278, 0.959, 12.42], [10.142, 4.735, 7.929], [2.964, 9.984, 8.227], [9.263, 9.335, 10.722], [4.446, 9.475, 10.176], [8.07, 0.813, 12.964], [0.076, 7.246, 5.135], [10.049, 9.662, 13.453], [6.92, 10.474, 6.147], [5.691, 10.529, 12.289], [5.449, 0.636, 6.481], [6.545, 5.991, 6.42], [3.519, 3.914, 13.357], [3.738, 6.014, 6.143], [5.057, 3.62, 7.895], [6.861, 3.598, 9.47], [7.717, 6.801, 5.664], [5.443, 2.107, 5.802], [2.614, 6.814, 5.311], [1.752, 9.341, 5.777], [2.156, 7.007, 9.998], [5.653, 4.68, 8.958], [9.348, 0.839, 7.12], [1.266, 7.563, 7.503], [6.808, 8.663, 10.7], [9.539, 5.99, 7.108], [3.376, 6.123, 7.728], [4.826, 7.956, 12.343], [9.454, 4.73, 10.884], [9.103, 8.836, 6.25], [5.412, 9.095, 11.395], [0.002, 1.685, 9.217], [10.342, 3.314, 7.148], [6.494, 2.669, 11.916], [6.684, 4.033, 11.003], [9.23, 7.217, 6.064], [3.216, 2.056, 11.265], [2.633, 0.7, 16.087], [5.382, 5.068, 10.538], [9.271, 4.64, 9.282], [0.333, 2.062, 10.746], [4.172, 0.146, 9.106], [1.277, 6.959, 11.372], [7.958, 4.906, 11.542], [10.489, 5.939, 11.294], [0.93, 8.503, 11.658], [10.367, 9.689, 11.862], [7.96, 9.428, 8.344], [1.809, 2.634, 10.766], [7.409, 0.662, 10.396], [6.523, 4.466, 5.852], [3.907, 4.44, 5.716], [3.986, 0.092, 5.961], [7.884, 9.646, 9.961], [1.427, 7.761, 5.886], [8.323, 10.082, 6.918], [4.444, 5.25, 13.545], [2.283, 6.503, 12.534], [5.176, 6.732, 5.953], [1.083, 5.178, 8.539], [6.45, 5.825, 8.071], [5.37, 0.556, 8.1], [5.363, 2.498, 15.978], [2.919, 3.532, 19.476], [8.001, 4.878, 21.871], [2.335, 8.851, 19.626], [6.388, 10.079, 18.188], [9.894, 4.06, 15.705], [8.002, 8.659, 23.25], [1.006, 7.413, 21.668], [4.501, 4.884, 21.88], [6.252, 5.995, 22.154], [4.5, 8.662, 23.256], [7.762, 5.624, 18.373], [6.252, 0.751, 22.163], [1.001, 4.883, 21.88], [9.751, 2.114, 23.643], [3.515, 1.677, 17.092], [2.75, 2.118, 23.65], [4.501, 3.414, 23.274], [6.252, 2.116, 23.64], [0.946, 7.421, 19.62], [7.949, 7.443, 19.518], [0.999, 3.67, 17.788], [2.752, 9.811, 23.687], [2.751, 4.563, 23.693], [8.166, 9.05, 15.135], [4.345, 9.758, 18.608], [9.748, 4.559, 23.692], [1.004, 10.137, 21.87], [4.494, 2.165, 21.687], [9.793, 8.77, 19.556], [2.75, 7.368, 23.634], [2.859, 4.615, 16.216], [8.0, 2.161, 21.685], [9.793, 3.556, 19.708], [1.085, 6.168, 18.081], [9.708, 6.25, 19.938], [6.426, 3.471, 19.867], [3.983, 8.617, 16.373], [5.945, 1.659, 17.77], [4.489, 7.413, 21.67], [8.099, 2.194, 19.491], [1.003, 8.661, 23.255], [6.253, 9.806, 23.682], [2.751, 0.756, 22.168], [8.001, 10.133, 21.864], [6.302, 8.679, 19.744], [10.213, 9.408, 17.019], [4.5, 10.138, 21.87], [1.362, 3.544, 15.527], [1.001, 3.414, 23.275], [4.642, 2.245, 19.379], [9.752, 7.364, 23.622], [1.046, 2.507, 19.536], [9.751, 5.994, 22.154], [2.751, 6.001, 22.159], [4.312, 7.929, 19.636], [6.245, 0.954, 20.053], [6.254, 4.56, 23.693], [4.924, 4.258, 17.943], [2.94, 1.076, 19.975], [6.25, 7.366, 23.621], [1.003, 2.166, 21.688], [8.001, 3.412, 23.271], [2.794, 6.327, 20.036], [8.287, 11.0, 18.244], [9.75, 9.804, 23.68], [3.979, 7.071, 17.814], [9.801, 4.973, 17.962], [9.753, 0.75, 22.163], [0.966, 0.728, 18.466], [8.0, 7.407, 21.666], [2.85, 5.091, 18.104], [2.388, 9.824, 16.981], [1.938, 3.998, 13.688], [0.327, 0.703, 11.587], [8.544, 2.927, 15.911], [2.605, 10.342, 18.719], [9.435, 6.622, 16.68], [3.646, 7.56, 14.808], [5.865, 1.1, 14.788], [5.964, 6.248, 19.969], [7.761, 8.437, 17.792], [9.746, 1.004, 20.09], [6.262, 4.893, 18.868], [8.538, 3.156, 17.673], [1.434, 1.576, 15.507], [8.978, 8.27, 16.495], [9.049, 1.316, 15.447], [4.05, 2.721, 14.37], [8.779, 10.489, 14.331], [5.73, 9.33, 16.473], [9.906, 10.285, 18.567], [3.814, 6.852, 13.262], [6.989, 3.546, 15.512], [4.427, 0.876, 13.742]]}, "run_times": ["melt and quench of 2 cells with the learned potential PET-MAD, 64 runs (167 atoms): 1,915 to 5,042 s each on 4 vCPUs (AMD EPYC, Intel Xeon).", "r²SCAN relaxation, 128 runs (167 atoms): 102 to 1,306 s each on 16 vCPUs (AMD EPYC, Intel Xeon).", "HSE06 single point, 4 runs (167 atoms): 376 to 426 s each on 16 vCPUs (AMD EPYC)."]}